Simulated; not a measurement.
{"formula": "AgFeCr2O8", "space_group": "P-3m1", "property": "relaxed structure and formation energy", "method": {"name": "r²SCAN+U (U = 2.5 eV on Fe and 1 eV on Cr)", "program": "dft", "known_error": "On oxides and halides with a U in our tests, it missed measured formation enthalpies by 0.03 eV per atom and volumes by 1% on average. Its competing phases and elements may have used any of our builds. Put on one zero, their energies agreed within 0.13 meV per atom in nine of ten, but about one magnetic run in fifty ended in another state."}, "notes": ["A learned potential took the relaxation's first steps, and DFT finished it. No distortion of lower symmetry was looked for, except any that an order of spins or orbitals brings, so the crystal may be unstable against one.", "The hull is built from a list of measured and predicted phases of these elements, in the same method. Most of those were relaxed by a learned potential and then loosely by DFT, which in a few left the potential's cell as it was.", "The energies of the metals with a U, and of O₂, F₂ and Cl₂, each have a shift that is fitted to measured formation enthalpies.", "A label such as O1 counts that element's sites, in the structure's order.", "The formation energy is relative to fcc Ag, Fe's fitted energy, Cr's fitted energy and O₂'s fitted energy.", "Our list of phases has no other structure of this formula, so none was compared.", "In our tests on oxides, the gap in r²SCAN with a U missed measured ones by 0.5 eV on average, and was about as often too wide as too narrow.", "r²SCAN+U can choose the wrong magnetic order, or give one to a crystal that really has none."], "caution": "Some of these results are doubtful; see the notes after them.", "structure": {"cell": {"a": 5.475, "c": 6.312}, "sites": [["Ag", "1a", 0, 0, 0], ["Fe", "1b", 0, 0, 0.5], ["Cr", "2d", "1/3", "2/3", 0.2261], ["O", "2d", "1/3", "2/3", 0.9751], ["O", "6i", 0.1667, 0.8333, 0.3087]], "relaxed_in": "r²SCAN+U (U = 2.5 eV on Fe and 1 eV on Cr)", "before_relaxation": {"source": "a calculated one from the Alexandria database", "space_group": "P-3m1", "cell": {"a": 5.558, "c": 6.469}, "sites": [["Ag", "1a", 0, 0, 0], ["Fe", "1b", 0, 0, 0.5], ["Cr", "2d", "1/3", "2/3", 0.2314], ["O", "2d", "1/3", "2/3", 0.9824], ["O", "6i", 0.1663, 0.8337, 0.312]]}}, "values": {"formation_energy_eV_per_atom": -1.451, "energy_above_hull_meV_per_atom": 27, "band_gap_eV": 1.22, "gap_is_direct": true, "least_direct_gap_eV": 1.22, "density_g_per_cm3": 4.01, "volume_Å3_per_atom": 13.66, "magnetic_order": "ferromagnetic", "kind_of_order_is_decided_in_this_method": false, "net_moment_μB_per_formula_unit": 5.0, "dimensions_of_bonding": 3, "is_polar": false, "nearest_neighbours_Å": {"Cr–O": 1.58, "Fe–O": 1.99, "Ag–O": 2.51}, "neighbours": {"Ag": "6 O at 2.51 Å", "Fe": "6 O at 1.99 Å [FeO₆ octahedron, angles 87 to 93°]", "Cr": "4 O (1 at 1.58 and 3 at 1.66 Å) [CrO₄ tetrahedron]", "O1": "1 Cr at 1.58 Å", "O2": "1 Cr at 1.66 Å, 1 Fe at 1.99 Å (Cr–O–Fe 161°) and 1 Ag at 2.51 Å"}, "shortest_distances_of_other_pairs_Å": {"Ag–Fe": 3.16, "Ag–Cr": 3.47, "Fe–Cr": 3.6}, "lowest_mixture_of_other_formulas": [{"formula": "Fe2Cr3O12", "space_group": "Pbcn", "share_of_atoms": 0.472, "formation_energy_eV_per_atom": -1.631, "structure_is_from": "the Materials Project"}, {"formula": "Ag2Cr2O7", "space_group": "P-1", "share_of_atoms": 0.458, "formation_energy_eV_per_atom": -1.287, "structure_is_from": "the Materials Project"}, {"formula": "Fe2O3", "space_group": "R-3c", "share_of_atoms": 0.069, "formation_energy_eV_per_atom": -1.703, "structure_is_from": "the Materials Project"}], "energy_above_that_mixture_meV_per_atom": 27}, "notes_on_the_results": {"notes": ["Another state ties with parallel spins, which are shown by convention.", "Through its 6 O, Ag shares faces with 2 Fe, and corners with 6 Cr. Through its 6 O, Fe shares faces with 2 Ag, and corners with 6 Cr. Through its 4 O, Cr shares corners with 3 Ag and 3 Fe.", "The magnetic order is undecided, since the lowest states are too close to rank with confidence.", "Occupations of the d shells' natural orbitals, out of 1 for each spin, with U = 1 eV on Cr and 2.5 eV on Fe: Fe, majority 0.99 × 3, 0.98 × 2 and minority 0.22 × 2, 0.10 × 3; Cr, majority 0.45, 0.44 × 2, 0.43 × 2 and minority 0.44 × 3, 0.40 × 2.", "The band gap is direct, at Γ. Both edges of the gap belong to the minority spin. The valence bands are as high at L, to within 0.01 eV."]}, "run_times": {"relaxation_and_ground_state": ["The learned potential PET-OMat, first guess at the structure, which DFT may not use (12 atoms): 10 s on 4 vCPUs (AMD EPYC).", "r²SCAN+U single point, 5 runs: from 6 s (12 atoms, 72 k-points, light settings) to 19 s (12 atoms, 288 k-points, spin-polarised) on 4 vCPUs (AMD EPYC), summing to 56 s.", "r²SCAN+U single point, 3 runs (24 atoms, spin-polarised): from 6 s (36 k-points, light settings) to 11 s (144 k-points) on 16 vCPUs (AMD EPYC), summing to 28 s.", "r²SCAN+U relaxation (12 atoms, 72 k-points, spin-polarised, 7 steps): 17 s on 16 vCPUs (Intel Xeon).", "r²SCAN+U single point (12 atoms, 72 k-points, spin-polarised): 23 s on 4 vCPUs (AMD EPYC).", "r²SCAN+U single point with band energies, 2 runs (12 atoms, 288 k-points, spin-polarised): 10 s (bands at 34 k-points) and 15 s (bands at 78 k-points) on 16 vCPUs (AMD EPYC).", "Together these used 25 vCPU-minutes."]}}